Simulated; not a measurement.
{"formula": "CaTiSeO6", "space_group": "P-31c", "property": "Bader charges", "method": {"name": "r²SCAN, with Bader's analysis of the density", "program": "our DFT code", "known_error": "In our tests on over 100 crystals, our DFT code's and VASP's mean charges of an element differed by 0.01 e in the median, and by about 0.3 e at most, in perchlorates, where our DFT code's match a calculation with all the electrons."}, "notes": ["A Bader charge is not an oxidation state: in a salt it's usually smaller, and in an alloy it also counts how the atoms share the space.", "Our own script averages the atoms' charges, and gives any maximum of the density on a bond between two like atoms of a non-metal or metalloid to those atoms.", "The remaining notes are on the crystal's structure and ground state.", "The gap in r²SCAN is typically 20 to 30% too narrow, by our tests."], "values": {"mean_charges_e": {"Ca": 1.68, "Ti": 2.34, "Se": 2.95, "O": -1.16}, "mean_basin_volumes_Å3": {"Ca": 12.3, "Ti": 6.9, "Se": 6.2, "O": 13.7}}, "structure": {"cell": {"a": 5, "c": 9.957}, "sites": [["Ca", "2b", 0, 0, 0], ["Ti", "2c", "1/3", "2/3", 0.25], ["Se", "2d", "2/3", "1/3", 0.25], ["O", "12i", 0.0238, 0.388, 0.6469]], "relaxed_in": "r²SCAN", "starting_structure": "a calculated one from the Alexandria database"}, "ground_state": {"method": "r²SCAN", "program": "our DFT code", "energy_above_hull_meV_per_atom": 113, "magnetic_order": "none"}, "run_times": {"this_property": ["Our DFT code, r²SCAN single point with Bader charges (18 atoms, 256 k-points): 21 s on 4 vCPUs (AMD EPYC)."]}}